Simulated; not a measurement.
{"material": "Co(0001) on Pt₂Si(100) (ThH₂ structure)", "family": "metal films on silicides and a germanide", "design": {"metal": "Co(0001)", "substrate": "Pt2Si(100)"}, "interface": "Co(0001) on Pt₂Si(100) (ThH₂ structure)", "metal_structure": "hcp", "model": "A clean film on a clean face, at 0 K. It is strained to a common cell with at least six of its atoms to a layer, and never to a smaller one or a multiple of that, even where the two lattices match, so it usually meets the face at many different sites. The work of adhesion is the work to part them, or twice the metal's surface energy if that is less. The contact angle follows from it by the Young–Dupré equation.", "method": "r²SCAN+rVV10 with PAW at 450 eV, in the DFT code. The learned potential PET-MAD searched for the face's reconstruction and the film's placing, and DFT relaxed the lowest that it found, with the ceramic's lower half held and the film's outer layers rigid. There is no dipole correction. Each material's crystal and surface energy, and an insulator's band edges, were calculated once beforehand, and aren't among this design's timed runs.", "check_against_measurements": {"summary": "No measurement of wetting was found for these crystals, so the values are unchecked. On insulating oxides and halides, the same method's changes were 0.73 J/m² off, against 0.84 for predicting none.", "properties": {}}, "warnings": ["The pair was screened for reactions by a potential with no spin, which can miss this metal's."], "work_of_adhesion_J_per_m2": 3.56, "work_to_part_J_per_m2": 3.56, "work_to_part_before_sides_relax_J_per_m2": 4.01, "work_to_part_by_PET_MAD_J_per_m2": 3.5, "given_back_as_sides_relax_J_per_m2": {"film": 0.22, "ceramic": 0.24}, "contact_angle_degrees": 67, "metal_surface_energy_J_per_m2": 2.55, "ceramic_surface_energy_mean_of_both_faces_J_per_m2": 2.01, "first_layer_above_highest_ceramic_atom_angstrom": 2.09, "first_layer_to_nearest_ceramic_atom": {"Co–Pt": {"least_angstrom": 2.47, "mean_angstrom": 2.6, "film_atoms": 18, "film_atoms_near_the_least": 16, "near_means_within_angstrom": 0.35}, "Co–Si": {"least_angstrom": 2.31, "mean_angstrom": 2.96, "film_atoms": 18, "film_atoms_near_the_least": 7, "near_means_within_angstrom": 0.35}}, "in_the_top_angstrom_of_a_cell_of_the_bare_face": "1 Si and 2 Pt", "area_angstrom2": 93.4, "film_principal_strains": [0.0376, -0.0496], "angle_as_laid_between_film_shortest_in_plane_bond_and_face_shortest_repeat_degrees": 7.8, "k_mesh": [4, 2, 1], "crystals": ["Pt₂Si is indexed in I4/mmm, with a = 3.935 Å, c = 5.933 Å, as DFT relaxed it. It started from the Crystallography Open Database's entry 1539010, which PET-MAD relaxed first."], "structure_relaxed_by_PET_MAD": {"cell_angstrom": [[3.935, 5.933, 0.0], [-11.804, 5.933, 0.0], [0.0, 0.0, 27.001]], "elements": ["Pt", "Pt", "Pt", "Pt", "Pt", "Pt", "Pt", "Pt", "Si", "Si", "Si", "Si", "Pt", "Pt", "Pt", "Pt", "Pt", "Pt", "Pt", "Pt", "Si", "Si", "Si", "Si", "Pt", "Pt", "Pt", "Pt", "Pt", "Pt", "Pt", "Pt", "Si", "Si", "Si", "Si", "Pt", "Pt", "Pt", "Pt", "Pt", "Pt", "Pt", "Pt", "Si", "Si", "Si", "Si", "Pt", "Pt", "Pt", "Pt", "Pt", "Pt", "Pt", "Pt", "Si", "Si", "Si", "Si", "Co", "Co", "Co", "Co", "Co", "Co", "Co", "Co", "Co", "Co", "Co", "Co", "Co", "Co", "Co", "Co", "Co", "Co", "Co", "Co", "Co", "Co", "Co", "Co", "Co", "Co", "Co", "Co", "Co", "Co", "Co", "Co", "Co", "Co", "Co", "Co", "Co", "Co", "Co", "Co", "Co", "Co", "Co", "Co", "Co", "Co", "Co", "Co", "Co", "Co", "Co", "Co", "Co", "Co", "Co", "Co", "Co", "Co", "Co", "Co", "Co", "Co", "Co", "Co", "Co", "Co", "Co", "Co", "Co", "Co", "Co", "Co"], "positions_angstrom": [[-5.905, 10.481, 5.615], [-5.905, 4.548, 5.615], [1.964, 4.548, 5.615], [-1.97, 4.548, 5.615], [-5.905, 7.312, 5.616], [-1.97, 7.312, 5.616], [-9.839, 7.312, 5.616], [-1.97, 1.379, 5.616], [-7.872, 5.931, 5.5], [-3.938, 5.931, 5.5], [3.931, 5.931, 5.5], [-0.003, 5.931, 5.5], [-7.871, 7.428, 7.544], [-3.936, 7.428, 7.544], [-0.002, 1.495, 7.544], [-0.002, 7.428, 7.544], [-7.871, 10.369, 7.544], [-7.871, 4.436, 7.544], [-0.002, 4.436, 7.544], [-3.936, 4.436, 7.544], [-5.904, 8.898, 7.466], [-1.969, 8.898, 7.466], [1.966, 2.966, 7.466], [-1.969, 2.966, 7.466], [-5.902, 10.383, 9.503], [-5.902, 4.45, 9.503], [1.967, 4.45, 9.503], [-1.967, 4.45, 9.503], [-5.902, 7.416, 9.503], [-1.967, 7.416, 9.503], [-9.836, 7.416, 9.503], [-1.967, 1.483, 9.503], [-7.869, 5.933, 9.503], [-3.935, 5.933, 9.503], [0.0, 0.0, 9.503], [0.0, 5.933, 9.503], [-7.833, 7.435, 11.484], [-3.942, 7.4, 11.498], [-0.019, 1.464, 11.526], [0.012, 7.375, 11.439], [-7.863, 10.413, 11.464], [-7.845, 4.494, 11.491], [-0.007, 4.442, 11.524], [-3.972, 4.453, 11.475], [-5.884, 8.969, 11.515], [-1.961, 8.845, 11.482], [1.97, 2.942, 11.505], [-1.99, 2.976, 11.514], [-5.908, 10.576, 13.431], [-5.907, 4.156, 13.504], [2.062, 4.336, 13.463], [-2.094, 4.458, 13.468], [-5.887, 7.686, 13.526], [-1.888, 7.26, 13.399], [-9.763, 7.389, 13.464], [-2.098, 1.535, 13.477], [-7.608, 5.945, 13.51], [-4.135, 5.981, 13.525], [3.845, 6.031, 13.636], [0.039, 5.711, 13.682], [-9.215, 12.653, 15.709], [-7.942, 14.656, 15.634], [-10.334, 14.967, 15.644], [-12.733, 15.29, 15.649], [-15.162, 15.643, 15.622], [-6.664, 16.65, 15.726], [-9.002, 16.948, 15.695], [-11.377, 17.244, 15.572], [-13.856, 17.657, 15.487], [-16.335, 17.883, 15.551], [-18.676, 18.363, 15.639], [-7.758, 19.01, 15.478], [-10.178, 19.308, 15.784], [-12.49, 19.583, 15.669], [-15.002, 19.901, 15.664], [-17.353, 20.382, 15.681], [-13.592, 21.737, 15.758], [-15.957, 22.255, 15.48], [-7.952, 13.243, 17.566], [-6.666, 15.218, 17.578], [-9.044, 15.529, 17.562], [-11.451, 15.864, 17.557], [-13.864, 16.216, 17.53], [-5.311, 17.164, 17.562], [-7.75, 17.568, 17.577], [-10.148, 17.84, 17.584], [-12.53, 18.143, 17.533], [-14.974, 18.461, 17.516], [-17.339, 18.869, 17.567], [-10.388, 13.573, 17.555], [-8.825, 19.825, 17.566], [-11.263, 20.194, 17.593], [-13.66, 20.408, 17.594], [-16.048, 20.857, 17.559], [-16.279, 16.524, 17.562], [-14.733, 22.819, 17.525], [-9.243, 12.678, 19.497], [-7.932, 14.655, 19.497], [-10.336, 14.985, 19.497], [-12.74, 15.315, 19.497], [-15.145, 15.644, 19.497], [-6.62, 16.633, 19.497], [-9.024, 16.963, 19.497], [-11.429, 17.292, 19.497], [-13.833, 17.622, 19.497], [-16.238, 17.951, 19.497], [-18.642, 18.281, 19.497], [-7.713, 18.94, 19.497], [-10.117, 19.27, 19.497], [-12.522, 19.6, 19.497], [-14.926, 19.929, 19.497], [-17.331, 20.259, 19.497], [-13.615, 21.907, 19.497], [-16.019, 22.236, 19.497], [-8.004, 13.227, 21.501], [-6.693, 15.205, 21.501], [-9.097, 15.534, 21.501], [-11.502, 15.864, 21.501], [-13.906, 16.194, 21.501], [-5.381, 17.182, 21.501], [-7.786, 17.512, 21.501], [-10.19, 17.842, 21.501], [-12.595, 18.171, 21.501], [-14.999, 18.501, 21.501], [-17.404, 18.83, 21.501], [-10.409, 13.557, 21.501], [-8.879, 19.819, 21.501], [-11.283, 20.149, 21.501], [-13.688, 20.478, 21.501], [-16.092, 20.808, 21.501], [-16.311, 16.523, 21.501], [-14.781, 22.786, 21.501]]}, "structure_relaxed_by_DFT": {"cell_angstrom": [[3.935, 5.933, 0.0], [-11.804, 5.933, 0.0], [0.0, 0.0, 27.001]], "elements": ["Pt", "Pt", "Pt", "Pt", "Pt", "Pt", "Pt", "Pt", "Si", "Si", "Si", "Si", "Pt", "Pt", "Pt", "Pt", "Pt", "Pt", "Pt", "Pt", "Si", "Si", "Si", "Si", "Pt", "Pt", "Pt", "Pt", "Pt", "Pt", "Pt", "Pt", "Si", "Si", "Si", "Si", "Pt", "Pt", "Pt", "Pt", "Pt", "Pt", "Pt", "Pt", "Si", "Si", "Si", "Si", "Pt", "Pt", "Pt", "Pt", "Pt", "Pt", "Pt", "Pt", "Si", "Si", "Si", "Si", "Co", "Co", "Co", "Co", "Co", "Co", "Co", "Co", "Co", "Co", "Co", "Co", "Co", "Co", "Co", "Co", "Co", "Co", "Co", "Co", "Co", "Co", "Co", "Co", "Co", "Co", "Co", "Co", "Co", "Co", "Co", "Co", "Co", "Co", "Co", "Co", "Co", "Co", "Co", "Co", "Co", "Co", "Co", "Co", "Co", "Co", "Co", "Co", "Co", "Co", "Co", "Co", "Co", "Co", "Co", "Co", "Co", "Co", "Co", "Co", "Co", "Co", "Co", "Co", "Co", "Co", "Co", "Co", "Co", "Co", "Co", "Co"], "positions_angstrom": [[-5.905, 10.481, 5.615], [-5.905, 4.548, 5.615], [1.964, 4.548, 5.615], [-1.97, 4.548, 5.615], [-5.905, 7.312, 5.616], [-1.97, 7.312, 5.616], [-9.839, 7.312, 5.616], [-1.97, 1.379, 5.616], [-7.872, 5.931, 5.5], [-3.938, 5.931, 5.5], [3.931, 5.931, 5.5], [-0.003, 5.931, 5.5], [-7.871, 7.428, 7.544], [-3.936, 7.428, 7.544], [-0.002, 1.495, 7.544], [-0.002, 7.428, 7.544], [-7.871, 10.369, 7.544], [-7.871, 4.436, 7.544], [-0.002, 4.436, 7.544], [-3.936, 4.436, 7.544], [-5.904, 8.898, 7.466], [-1.969, 8.898, 7.466], [1.966, 2.966, 7.466], [-1.969, 2.966, 7.466], [-5.902, 10.383, 9.503], [-5.902, 4.45, 9.503], [1.967, 4.45, 9.503], [-1.967, 4.45, 9.503], [-5.902, 7.416, 9.503], [-1.967, 7.416, 9.503], [-9.836, 7.416, 9.503], [-1.967, 1.483, 9.503], [-7.869, 5.933, 9.503], [-3.935, 5.933, 9.503], [0.0, 0.0, 9.503], [0.0, 5.933, 9.503], [-7.82, 7.458, 11.478], [-3.973, 7.383, 11.48], [0.005, 1.497, 11.491], [-0.02, 7.335, 11.488], [-7.848, 10.446, 11.492], [-7.842, 4.471, 11.477], [-0.006, 4.415, 11.482], [-3.983, 4.392, 11.472], [-5.883, 8.993, 11.492], [-1.99, 8.788, 11.478], [2.002, 2.974, 11.485], [-2.002, 2.942, 11.465], [-5.85, 10.664, 13.455], [-5.956, 4.059, 13.505], [2.024, 4.432, 13.456], [-2.056, 4.331, 13.45], [-5.85, 7.759, 13.526], [-2.021, 7.078, 13.423], [-9.744, 7.485, 13.46], [-2.042, 1.488, 13.456], [-7.532, 5.962, 13.445], [-4.277, 5.867, 13.438], [3.906, 6.056, 13.532], [0.016, 5.766, 13.532], [-9.175, 12.763, 15.767], [-7.923, 14.739, 15.036], [-10.238, 15.043, 15.692], [-12.61, 15.492, 15.652], [-15.136, 15.757, 15.681], [-6.627, 16.702, 15.81], [-8.943, 17.117, 15.65], [-11.254, 17.425, 15.552], [-13.753, 17.725, 15.469], [-16.311, 17.924, 15.562], [-18.624, 18.321, 15.632], [-7.704, 19.084, 15.52], [-10.084, 19.537, 15.808], [-12.464, 19.683, 15.727], [-15.073, 19.912, 15.604], [-17.41, 20.431, 15.737], [-13.636, 21.814, 15.827], [-15.988, 22.3, 15.501], [-7.748, 13.449, 17.544], [-6.446, 15.382, 17.724], [-8.796, 15.687, 17.527], [-11.233, 16.047, 17.637], [-13.692, 16.312, 17.586], [-5.113, 17.34, 17.652], [-7.562, 17.747, 17.661], [-9.943, 18.018, 17.641], [-12.368, 18.255, 17.592], [-14.776, 18.572, 17.546], [-17.126, 18.993, 17.62], [-10.156, 13.733, 17.676], [-8.63, 20.019, 17.632], [-11.105, 20.294, 17.714], [-13.492, 20.538, 17.711], [-15.847, 21.002, 17.599], [-16.115, 16.635, 17.668], [-14.545, 22.978, 17.668], [-9.278, 12.731, 19.682], [-7.966, 14.708, 19.682], [-10.371, 15.038, 19.682], [-12.775, 15.368, 19.682], [-15.18, 15.697, 19.682], [-6.655, 16.686, 19.682], [-9.059, 17.016, 19.682], [-11.464, 17.345, 19.682], [-13.868, 17.675, 19.682], [-16.273, 18.004, 19.682], [-18.677, 18.334, 19.682], [-7.748, 18.993, 19.682], [-10.152, 19.323, 19.682], [-12.557, 19.652, 19.682], [-14.961, 19.982, 19.682], [-17.366, 20.312, 19.682], [-13.65, 21.96, 19.682], [-16.054, 22.289, 19.682], [-8.039, 13.28, 21.685], [-6.728, 15.258, 21.685], [-9.132, 15.587, 21.685], [-11.536, 15.917, 21.685], [-13.941, 16.246, 21.685], [-5.416, 17.235, 21.685], [-7.821, 17.565, 21.685], [-10.225, 17.894, 21.685], [-12.63, 18.224, 21.685], [-15.034, 18.554, 21.685], [-17.438, 18.883, 21.685], [-10.444, 13.61, 21.685], [-8.914, 19.872, 21.685], [-11.318, 20.202, 21.685], [-13.722, 20.531, 21.685], [-16.127, 20.861, 21.685], [-16.346, 16.576, 21.685], [-14.815, 22.839, 21.685]]}, "run_times": ["search of a film's placings with PET-MAD (132 atoms): 88 s on 16 vCPUs (AMD EPYC).", "r²SCAN+rVV10 relaxation of a slab (132 atoms): 1,291 s on 60 vCPUs (AMD EPYC).", "r²SCAN+rVV10 relaxation of a slab, 4 runs (60 to 72 atoms): 53 to 2,558 s each on 16 vCPUs (AMD EPYC, Intel Xeon)."]}